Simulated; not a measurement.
{"formula": "RuCuAl2", "space_group": "P4/mmm", "property": "Bader charges", "method": {"name": "r²SCAN, with Bader's analysis of the density", "program": "our DFT code", "known_error": "In our tests on over 100 crystals, our DFT code's and VASP's mean charges of an element differed by 0.01 e in the median, and by about 0.3 e at most, in perchlorates, where our DFT code's match a calculation with all the electrons."}, "notes": ["A Bader charge is not an oxidation state: in a salt it's usually smaller, and in an alloy it also counts how the atoms share the space.", "Our own script averages the atoms' charges, and gives any maximum of the density on a bond between two like atoms of a non-metal or metalloid to those atoms.", "Electrons between the atoms, as in an electride, count as an atom's unless the density has a maximum there."], "values": {"mean_charges_e": {"Ru": -2.61, "Cu": -1.06, "Al": 1.84}, "mean_basin_volumes_Å3": {"Ru": 23.4, "Cu": 16.6, "Al": 6.2}}, "structure": {"cell": {"a": 3.042, "c": 5.673}, "sites": [["Ru", "1a", 0, 0, 0], ["Cu", "1b", 0, 0, 0.5], ["Al", "2h", 0.5, 0.5, 0.2423]], "relaxed_in": "r²SCAN", "starting_structure": "a calculated one from the Alexandria database"}, "ground_state": {"method": "r²SCAN", "program": "our DFT code", "energy_above_hull_meV_per_atom": 21, "magnetic_order": "none"}, "run_times": {"this_property": ["Our DFT code, r²SCAN single point with Bader charges (4 atoms, 3,872 k-points): 18 s on 4 vCPUs (AMD EPYC)."]}}